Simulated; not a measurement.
{"defect": "Ga in place of Si", "place": "1.9 Å into the amorphous Si₃N₄ from interface 1, the metal face, (0001), of Al₀.₂₅Ga₀.₇₅N under Si₃N₄", "stack": "Si₃N₄ on the polar faces of Al₀.₂₅Ga₀.₇₅N", "series": ["Ga on the Si site of amorphous Si₃N₄ in a stack of Si₃N₄ on the polar faces of Al₀.₂₅Ga₀.₇₅N, by its depth at interface 1, the metal face, (0001), of Al₀.₂₅Ga₀.₇₅N under Si₃N₄"], "model": "The clean cell has 292 atoms and is 11.5 × 11.5 Å in the plane. It repeats 12 Å of Al₀.₂₅Ga₀.₇₅N and 11 Å of amorphous Si₃N₄, with no vacuum. In the plane the Al₀.₂₅Ga₀.₇₅N has r²SCAN's lattice constant of GaN (a = 3.184 Å). About a quarter of each plane's cations are Al, at random, but its band edges are an ordered alloy's. The film is one small network of about 3.0 g/cm³, which stands in for the glass. 10% of its atoms are H, which its band edges and permittivity leave out. Interface 1 has ten Ga–N and three Al–N bonds to the film. Interface 2 has seven N–Si bonds to the film, with three threefold N atoms left unbonded to it. Both faces' bonding was chosen by counting electrons, to fill every bond and to offset the crystal's polarisation. In r²SCAN the highest filled level, which lies mostly on N in the film, is 0.5 eV over the channel's valence edge. The cell has one twofold N atom, five fourfold N atoms and one fivefold Si atom. The cell has the bonds of a model of Si₃N₄ on the polar faces of GaN. That is one of 48 networks that were annealed by switching bonds under a model of springs, with 21 H atoms on chosen sorts of site. The learned potential PET-MAD relaxed the lowest, and r²SCAN chose among eight for a low energy, a clean gap, a small field in the channel and a usual density. The cell was aged until 47 anneals and pushes with PET-MAD proposed nothing that r²SCAN put 0.01 eV lower. r²SCAN then relaxed its atoms and its period. A real interface has many local structures, and this is only one.", "method": "Plane-wave PAW DFT in our DFT code, with waves that fade out about a cutoff of 510 eV and end at 561, the one k-point (¼, ¼, ¼) and 0.01 eV of Gaussian smearing. The meta-GGA r²SCAN and the screened hybrid HSE06 each relaxed all the atoms, at a fixed lattice. The learned potential PET-MAD, which knows no charge, relaxed 48 starts near this site and proposed 8 forms. Rough neutral single points, and then the relaxed states' orbitals, suggested which charges could be stable with the Fermi level between about 0.4 and 5.1 eV on HSE06's scale below. No charge past ±4 was tried, nor past ±2 in a cell that differs from the clean one only by an O atom or an added H. r²SCAN relaxed the likeliest forms, and some that were built by rule, with the charge +1, 0 or −1. In each charge that it held, it also relaxed any new form among the lowest two that another learned potential found from those forms and 32 or more distortions. That search had two rounds, whose starts and forms are counted together, repeats included. The second had more and other distortions, and handed up to twice as many forms to r²SCAN. HSE06 relaxed the lowest of them and further starts, with the charge +1, 0 or −1. Each charge's lowest state was then solved again, in every functional, with a free spin and a search for lower electronic states. A charge counts only if it stays at the defect. Its periodic images are removed by this study's own solution of Komsa and Pasquarello's model, with a Gaussian charge and a fitted dipole between layers of calculated permittivity, lined up at the far atoms. As a check, HSE06 relaxed each state again in a cell of twice the area, without that search. A layer's band edges are calculated apart, in the same functional on a k-mesh, and lined up by the potential at its inner atoms. They are the bulk material's, and lack a thin layer's confinement, though a monolayer's are those of the lone sheet. A crystal's have r²SCAN's shift from spin–orbit coupling, which nothing else has, and a glass's lie in the tails of its bands. No energy has vibrations or temperature.", "known_errors": "Against 10 measured levels of dangling bonds at Si and SiC under SiO₂, HSE06 was 0.58 eV off on average (28% of the gap). That failed our check, as it did no better between like cases than predicting no change. On Si its +1/0 levels were on average 0.31 eV too low (28%), and its 0/−1 levels 0.13 eV too high (12%). On SiC those of a C adatom over a second-layer C, which may not be the measured centre, were 2.01 eV too high (62%). On the hollow site, which was tried afterwards, its +1/0 level was 0.43 eV too low (13%), and its 0/−1 level 0.92 eV too high (28%). Against 46 measured levels of main-group defects in bulk crystals, placed in the middle of such stacks' channels, HSE06 gave a value for 43, and was 0.13 eV off on average (7% of the gap). That missed our marks, but beat predicting no change between like cases. Against 24 measured levels of transition metals placed likewise, HSE06 was 0.18 eV off on average (13% of the gap). That passed our check. Against 9 measured levels in insulators, which are less surely assigned, HSE06 gave a value for 7, and was 0.54 eV off on average (8% of the insulator's calculated gap), mostly too low. That missed our marks, but beat predicting no change between like cases. Against 36 measured valence offsets at insulators, HSE06 was 0.73 eV off on average (36% of their size), mostly too low. That missed our marks, but beat predicting no change between like cases. HSE06's isotropic hyperfine couplings were a median of 22% from 9 measured ones. That missed our marks, but beat predicting no change between like cases. This stack's HSE06 barrier for holes from Al₀.₂₅Ga₀.₇₅N into amorphous Si₃N₄, at its (0001) face, is 0.83 eV (19% of the latter layer's calculated gap) under one laboratory's measurement. This stack's HSE06 barrier for electrons from Al₀.₂₅Ga₀.₇₅N into amorphous Si₃N₄, at its (0001) face, is 0.70 eV (94%) over one laboratory's measurement. At the nitride's K centre (a dangling bond on Si with three N behind it), HSE06 had the neutral's spin on that Si, as measured, at 6 of 6 sites, and the measured negative U at 2 of 6 sites (with no value at 1). The mean of its two levels was 1.22 eV too low (27% of the gap). This is no independent check. A 4×4 k-mesh moved r²SCAN's formation energies of seven defects by up to 0.03 eV (about 1%) in a stack on Si that is 12 Å wide, and a Si vacancy's by 0.18 eV (about 5%) in one of 11 Å. The search for forms had one round unless the method says two, and it can miss a lower one, above all in a glass. After one round, a harder search put some charge over 0.1 eV lower in r²SCAN in 18 of 70 random defects, by 0.55 eV on average (19% of those formation energies) and up to 1.3. After two, a third round did so in 8 of 50 others, by 0.47 eV on average (23% of those formation energies) and up to 1.0. A state with fewer than two unpaired electrons had our DFT code's light search for lower electronic states, and its standard one lowered none of 180 such states. In 139 defects, VASP's r²SCAN levels on the same structures differed by 0.02 eV on average (0.8% of the first layer's HSE06 gap).", "notes": ["In HSE06 these atoms have left their sites in the clean stack, by up to 2.0 Å: in charge +1, Ga293 and Si203. The energies and levels of such a charge include that rearrangement.", "In HSE06's charge +1 the stack's own anions have bonded to each other (N281–N291), which takes two holes. A level that makes such a bond may be the stack's own, and the search reaches it beside only some defects.", "In HSE06's charge +1, 0 and −1 one of the stack's own H atoms has left its bond (Al136–H159 and N155–H156), which makes another defect. Its energy and levels include that reaction.", "A level within about 1 eV of an edge of amorphous Si₃N₄ may be that of a carrier which the glass traps by itself, beside the defect.", "In HSE06 the valence band of amorphous Si₃N₄ reaches into the gap of Al₀.₂₅Ga₀.₇₅N, to 0.66 eV, so a level or a Fermi level under that lies in that band."], "conventions": "Edges, levels and orbitals count from each functional's own valence edge of Al₀.₂₅Ga₀.₇₅N, where that layer comes nearest to the defect. A formation energy has the Fermi level there, and exchanges atoms with α-Ga and Si. A solid element has its r²SCAN structure, a dense k-mesh, and no spin unless it's Cr, Mn, Fe, Co or Ni. A hybrid's energy for a metal is a doubtful zero, as the program often warned there of an unstable state, and its search lowered Co and Ni by 0.1 to 0.3 eV an atom. Atoms keep their numbers in the clean stack. The near atoms' places count from the defect's centre, with z across the layers. Each is at its periodic image nearest that, so a bond may cross the cell's edge. An IAO charge is an atom's charge in our DFT code's intrinsic atomic orbitals. A distortion includes any shift of whole layers against each other, which so small a cell can exaggerate.", "the_site_in_the_clean_stack_in_HSE06": {"atoms": [{"atom": "Si229", "bonds_angstrom": ["N 1.652", "N 1.704", "N 1.755", "N 1.780"], "bond_angles_degrees": [89.8, 92.4, 98.7, 118.8, 122.6, 126.6], "iao_charge": 1.46}]}, "band_edges_eV": {"HSE06": {"Al₀.₂₅Ga₀.₇₅N": {"valence": 0.0, "conduction": 3.72}, "amorphous Si₃N₄": {"valence": 0.66, "conduction": 5.1}}, "HISS": {"Al₀.₂₅Ga₀.₇₅N": {"valence": 0.0, "conduction": 4.6}, "amorphous Si₃N₄": {"valence": 0.59, "conduction": 5.87}}, "TASK": {"Al₀.₂₅Ga₀.₇₅N": {"valence": 0.0, "conduction": 3.68}, "amorphous Si₃N₄": {"valence": 0.74, "conduction": 5.25}}, "r²SCAN": {"Al₀.₂₅Ga₀.₇₅N": {"valence": 0.0, "conduction": 2.9}, "amorphous Si₃N₄": {"valence": 0.72, "conduction": 4.28}}, "G₀W₀ from HSE06, in the bulk crystal, on HSE06's scale, with no like correction to the defect's levels": {"known_error": "G₀W₀'s edges aren't shown to be better than the hybrids'. It has no vertex terms or vibrations, its gap of Si is 1.41 eV, or 26% over the 1.12 measured at room temperature, and a start from r²SCAN made seven crystals' gaps 6 to 15% narrower.", "Al₀.₂₅Ga₀.₇₅N": {"valence": -0.83, "conduction": 3.66}}}, "lowest held charges as the Fermi level rises through the gap of Al₀.₂₅Ga₀.₇₅N": {"HSE06": ["+1", "−1"], "HISS": ["+1", "−1"], "TASK": ["+1", "−1"], "r²SCAN": ["+1", "−1"]}, "charge_transition_levels": [{"charges": "+1/0", "eV": {"HSE06": 2.16, "HISS": 2.55, "TASK": 1.19, "r²SCAN": 1.24}, "against Al₀.₂₅Ga₀.₇₅N": {"in the gap": ["HSE06", "HISS", "TASK", "r²SCAN"]}, "in_HSE06": {"both_charges_can_be_the_lowest": false, "mass_weighted_distortion_angstrom_root_u": 23.7, "note": "The two charges differ in their bonds, so the distortion and any relaxation energy include that rebonding, which may have a barrier.", "from the edges of Al₀.₂₅Ga₀.₇₅N, eV": {"over_valence": 2.16, "under_conduction": 1.56}, "from the edges of amorphous Si₃N₄, eV": {"over_valence": 1.5, "under_conduction": 2.94}, "eV in a cell of twice the area": 2.24}}, {"charges": "+1/−1", "eV": {"HSE06": 1.62, "HISS": 1.97, "TASK": 0.96, "r²SCAN": 0.99}, "against Al₀.₂₅Ga₀.₇₅N": {"in the gap": ["HSE06", "HISS", "TASK", "r²SCAN"]}, "in_HSE06": {"both_charges_can_be_the_lowest": true, "mass_weighted_distortion_angstrom_root_u": 21.7, "note": "The two charges differ in their bonds, so the distortion and any relaxation energy include that rebonding, which may have a barrier.", "from the edges of Al₀.₂₅Ga₀.₇₅N, eV": {"over_valence": 1.62, "under_conduction": 2.1}, "from the edges of amorphous Si₃N₄, eV": {"over_valence": 0.97, "under_conduction": 3.48}, "eV in a cell of twice the area": 1.65}}, {"charges": "0/−1", "eV": {"HSE06": 1.09, "HISS": 1.38, "TASK": 0.74, "r²SCAN": 0.74}, "against Al₀.₂₅Ga₀.₇₅N": {"in the gap": ["HSE06", "HISS", "TASK", "r²SCAN"]}, "in_HSE06": {"both_charges_can_be_the_lowest": false, "mass_weighted_distortion_angstrom_root_u": 9.5, "note": "The two charges differ in their bonds, so the distortion and any relaxation energy include that rebonding, which may have a barrier.", "from the edges of Al₀.₂₅Ga₀.₇₅N, eV": {"over_valence": 1.09, "under_conduction": 2.63}, "from the edges of amorphous Si₃N₄, eV": {"over_valence": 0.43, "under_conduction": 4.01}, "at the fixed atoms of charge 0": {"vertical_level_eV": 2.4, "relaxation_energy_eV": 1.32}, "eV in a cell of twice the area": 1.07}}], "U = E(q+1) + E(q−1) − 2E(q), in eV, by q": {"0": {"HSE06": -1.07, "HISS": -1.16, "TASK": -0.45, "r²SCAN": -0.5}}, "charge_states": [{"charge": "+1", "formation_energy_eV": {"HSE06": 1.61, "HISS": 1.42, "r²SCAN": 2.25}, "in_HSE06": {"net_spin_moment_mu_B": 0, "atoms": [{"atom": "Ga293", "bonds_angstrom": {"H160": 1.862, "N240": 1.87, "N241": 1.949, "N291": 2.05}, "bond_angles_degrees": [91.4, 96.0, 97.7, 102.8, 117.2, 137.7], "iao_charge": 0.83}, {"atom": "Al136", "bonds_angstrom": {"N129": 1.838, "N121": 1.844, "N122": 1.853}, "bond_angles_degrees": [115.8, 117.8, 120.2], "iao_charge": 1.11, "iao_charge_in_the_clean_stack": 0.92}, {"atom": "H159", "bonds_angstrom": {"Si194": 1.554}, "iao_charge": -0.23, "iao_charge_in_the_clean_stack": -0.27}, {"atom": "Si194", "bonds_angstrom": {"H159": 1.554, "N242": 1.649, "N280": 1.733, "N291": 1.839}, "bond_angles_degrees": [102.8, 106.2, 107.9, 109.0, 112.4, 118.7], "iao_charge": 1.29, "iao_charge_in_the_clean_stack": 1.47}, {"atom": "N277", "bonds_angstrom": {"Si203": 1.698, "Si226": 1.742, "Si197": 1.873}, "bond_angles_degrees": [82.5, 126.9, 148.9], "iao_charge": -1.1, "iao_charge_in_the_clean_stack": -1.11}, {"atom": "Si203", "bonds_angstrom": {"N181": 1.67, "N285": 1.679, "N277": 1.698, "N291": 1.798}, "bond_angles_degrees": [94.5, 97.0, 99.2, 117.4, 119.5, 127.1], "iao_charge": 1.48, "iao_charge_in_the_clean_stack": 1.47}, {"atom": "N241", "bonds_angstrom": {"Si201": 1.779, "Si217": 1.812, "Ga293": 1.949}, "bond_angles_degrees": [108.8, 112.5, 128.7], "iao_charge": -0.99, "iao_charge_in_the_clean_stack": -1.03}, {"atom": "N281", "bonds_angstrom": {"N291": 1.451, "Si193": 1.74, "Si191": 1.776}, "bond_angles_degrees": [109.3, 120.4, 125.1], "iao_charge": -0.75, "iao_charge_in_the_clean_stack": -1.15}], "new_bonds_angstrom": {"H159–Si194": 1.55, "H160–Ga293": 1.86, "N181–Si191": 2.0, "Si203–N277": 1.7, "Si203–N285": 1.68, "N240–Ga293": 1.87, "N241–Ga293": 1.95, "N281–N291": 1.45, "N291–Ga293": 2.05}, "broken_bonds_angstrom": {"Al136–H159": 2.23, "Si194–N277": 3.07, "Si203–N241": 3.62, "Si203–N281": 2.67}, "largest_move_of_a_host_atom_angstrom": {"within 5 Å": 1.96, "beyond": 0.59}, "included_correction_for_periodic_images_eV": 0.08, "near_atoms_angstrom": {"Si194": [-0.83, 1.18, 0.77], "N242": [-1.18, -0.4, 1.08], "H159": [-0.65, 1.46, -0.75], "N240": [1.4, -1.08, -0.51], "Ga293": [2.14, 0.31, 0.49], "N291": [0.83, 1.57, 1.45], "Ga142": [0.49, -1.03, -2.32], "H156": [-2.61, -0.22, 0.08], "Si197": [-0.86, -0.8, 2.64], "N285": [0.94, -0.72, 2.78], "H160": [2.53, 1.42, -0.95], "Si218": [1.86, -2.65, 0.08], "N280": [-2.19, 2.1, 1.33], "Si203": [0.69, 0.91, 3.12], "N121": [0.75, 0.78, -3.18], "H186": [-0.7, 3.3, -0.24], "N155": [-3.35, 0.26, -0.51], "N281": [1.69, 2.74, 1.46], "Al136": [-0.58, 2.03, -2.9], "N277": [-0.85, 0.67, 3.8], "N241": [3.84, 0.73, 1.34], "N129": [-2.34, 1.59, -3.19], "Si193": [1.12, 4.25, 0.8], "N181": [1.97, 1.76, 3.78], "N122": [-0.15, 3.81, -3.13], "Si191": [2.97, 3.06, 2.65], "Si201": [4.85, 1.64, 0.19], "Si217": [4.83, -0.29, 2.46], "Si226": [-1.99, 1.01, 5.07]}}, "change of HSE06's formation energy in a cell of twice the area, eV": -0.06, "higher_forms_without_the_electronic_search": {"r²SCAN": [{"eV_higher": 0.41, "net_spin_moment_mu_B": 0, "new_bonds_angstrom": {"H159–Ga293": 1.72, "Si203–N285": 1.73, "N240–Ga293": 1.82, "N242–Ga293": 1.91, "N281–N291": 1.49, "N291–Ga293": 2.01}, "broken_bonds_angstrom": {"Si203–N281": 2.25}}]}}, {"charge": "0", "formation_energy_eV": {"HSE06": 3.77, "HISS": 3.97, "r²SCAN": 3.49}, "in_HSE06": {"net_spin_moment_mu_B": 1, "atoms": [{"atom": "Ga293", "bonds_angstrom": {"H159": 1.706, "N240": 1.789, "N291": 1.904, "N242": 1.96}, "bond_angles_degrees": [78.7, 94.8, 109.2, 117.1, 122.6, 126.2], "iao_charge": 0.81}, {"atom": "N291", "bonds_angstrom": {"Si203": 1.774, "Si194": 1.797, "Ga293": 1.904}, "bond_angles_degrees": [93.1, 120.3, 132.1], "iao_charge": -0.75, "iao_charge_in_the_clean_stack": -1.12}, {"atom": "N155", "bonds_angstrom": {"Si215": 1.731, "Si231": 1.788, "Ga150": 2.016}, "bond_angles_degrees": [86.1, 126.7, 131.7], "iao_charge": -1.04, "iao_charge_in_the_clean_stack": -0.91}, {"atom": "H156", "bonds_angstrom": {"N242": 1.014}, "iao_charge": 0.33, "iao_charge_in_the_clean_stack": 0.32}], "new_bonds_angstrom": {"H156–N242": 1.01, "H159–Ga293": 1.71, "N240–Ga293": 1.79, "N242–Ga293": 1.96, "N291–Ga293": 1.9}, "broken_bonds_angstrom": {"N155–H156": 2.41}, "largest_move_of_a_host_atom_angstrom": {"within 5 Å": 1.28, "beyond": 0.14}, "hirshfeld_spins": {"N291": 0.61, "N285": 0.11}, "hyperfine_couplings_MHz": [{"atom": "N291", "isotope": "N-14", "isotropic": 35.0, "principal_values": [-1.9, -1.0, 107.9]}, {"atom": "Ga293", "isotope": "Ga-69", "isotropic": -59.5, "principal_values": [-65.6, -61.5, -51.3]}, {"atom": "N285", "isotope": "N-14", "isotropic": 39.8, "principal_values": [33.5, 33.7, 52.1]}, {"atom": "Si194", "isotope": "Si-29", "isotropic": 22.3, "principal_values": [20.3, 22.4, 24.3]}], "localised_orbitals": [{"eV": 2.15, "spin": "down", "filling": 0.0, "share_on_the_near_atoms": 0.79, "largest_shares": {"N291": 0.56, "N285": 0.11}}], "included_correction_for_periodic_images_eV": 0.0, "near_atoms_angstrom": {"Ga293": [0.0, 0.0, 0.0], "H159": [-0.66, 1.14, -1.08], "N240": [1.12, -1.21, -0.68], "N291": [0.41, 1.28, 1.35], "N242": [-1.33, -0.45, 1.37], "H156": [-2.24, -0.83, 1.12], "Si194": [-1.23, 1.18, 2.08], "Ga142": [0.48, -1.12, -2.55], "N285": [1.07, -0.65, 2.71], "H186": [-0.58, 2.96, 0.03], "H160": [2.57, 1.42, -0.99], "Si197": [-0.57, -0.87, 2.95], "Si203": [2.03, 1.33, 2.07], "Si218": [1.84, -2.64, 0.03], "N121": [0.77, 0.72, -3.26], "Al136": [-0.56, 1.93, -2.79], "N155": [-3.49, 0.39, -0.54], "Ga150": [-2.88, -0.14, -2.39], "Si231": [-3.62, 1.98, 0.26], "Si215": [-5.03, 0.04, 0.18]}}, "change of HSE06's formation energy in a cell of twice the area, eV": 0.02, "higher_forms_without_the_electronic_search": {"HSE06": [{"eV_higher": 0.04, "net_spin_moment_mu_B": 1, "new_bonds_angstrom": {"H156–N242": 1.02, "N240–Ga293": 1.75, "N242–Ga293": 1.94, "N285–Ga293": 2.03, "N291–Ga293": 1.89}, "broken_bonds_angstrom": {"N155–H156": 2.14}}], "r²SCAN": [{"eV_higher": 0.08, "net_spin_moment_mu_B": 1, "new_bonds_angstrom": {"H156–N242": 1.02, "N240–Ga293": 1.75, "N242–Ga293": 1.94, "N285–Ga293": 2.04, "N291–Ga293": 1.88}, "broken_bonds_angstrom": {"N155–H156": 2.14}}, {"eV_higher": 0.16, "net_spin_moment_mu_B": 1, "new_bonds_angstrom": {"H159–Ga293": 1.75, "Si203–N285": 2.06, "N240–Ga293": 1.8, "N242–Ga293": 1.91, "N291–Ga293": 1.9}}]}}, {"charge": "−1", "formation_energy_eV": {"HSE06": 4.86, "HISS": 5.35, "r²SCAN": 4.23}, "in_HSE06": {"net_spin_moment_mu_B": 0, "atoms": [{"atom": "Ga293", "bonds_angstrom": {"N240": 1.769, "N291": 1.85, "N242": 1.974, "N285": 2.001}, "bond_angles_degrees": [80.9, 84.6, 89.4, 122.4, 130.7, 132.5], "iao_charge": 0.89}, {"atom": "N155", "bonds_angstrom": {"Si215": 1.728, "Si231": 1.792, "Ga150": 2.007}, "bond_angles_degrees": [86.4, 127.1, 129.8], "iao_charge": -1.03, "iao_charge_in_the_clean_stack": -0.91}, {"atom": "H156", "bonds_angstrom": {"N242": 1.014}, "iao_charge": 0.33, "iao_charge_in_the_clean_stack": 0.32}], "new_bonds_angstrom": {"H156–N242": 1.01, "N240–Ga293": 1.77, "N242–Ga293": 1.97, "N285–Ga293": 2.0, "N291–Ga293": 1.85}, "broken_bonds_angstrom": {"N155–H156": 2.16}, "largest_move_of_a_host_atom_angstrom": {"within 5 Å": 1.02, "beyond": 0.08}, "included_correction_for_periodic_images_eV": 0.11, "near_atoms_angstrom": {"Ga293": [0.5, -0.51, 0.7], "N291": [0.53, 1.26, 1.22], "N240": [1.23, -1.37, -0.66], "N242": [-1.36, -0.48, 1.36], "H159": [-0.64, 1.81, -1.03], "Si194": [-1.04, 1.17, 1.93], "H156": [-2.22, -0.7, 0.88], "Ga142": [0.47, -1.07, -2.46], "N285": [0.83, -1.05, 2.6], "H186": [-0.48, 2.99, 0.07], "H160": [2.67, 1.43, -0.97], "Si197": [-0.79, -0.93, 2.96], "Si203": [2.06, 1.52, 1.94], "Al136": [-0.57, 2.0, -2.62], "N121": [0.75, 0.75, -3.21], "Si218": [1.93, -2.82, 0.0], "N155": [-3.46, 0.37, -0.53], "Ga150": [-2.85, -0.11, -2.38], "Si231": [-3.56, 1.98, 0.26], "Si215": [-4.99, 0.05, 0.19]}}, "change of HSE06's formation energy in a cell of twice the area, eV": 0.0, "higher_forms_without_the_electronic_search": {"r²SCAN": [{"eV_higher": 0.25, "net_spin_moment_mu_B": 0, "new_bonds_angstrom": {"H156–N242": 1.01, "H159–Ga293": 1.8, "N240–Ga293": 1.79, "N242–Ga293": 1.97, "N291–Ga293": 1.84}, "broken_bonds_angstrom": {"N155–H156": 2.42}}, {"eV_higher": 0.41, "net_spin_moment_mu_B": 0, "new_bonds_angstrom": {"N240–Ga293": 1.78, "N242–Ga293": 1.95, "N285–Ga293": 2.02, "N291–Ga293": 1.87}}]}}], "to_add_to_HSE06's_formation_energies_eV": {"with Si from amorphous Si₃N₄ that is in equilibrium with the element N": -2.1}, "agreement_of_the_functionals": {"formation_energies_of_one_sign": "3 of 3"}, "run_times": ["r²SCAN relaxation in our DFT code (292 atoms): 58 s on 16 vCPUs (AMD EPYC).", "search of the defect's forms with the learned potential PET-MAD, 2 runs (292 atoms): 313 to 392 s each on 16 vCPUs (AMD EPYC, Intel Xeon).", "r²SCAN single point with a search for lower states in our DFT code (292 atoms): 137 s on 16 vCPUs (AMD EPYC).", "r²SCAN rough single points on the proposed forms in our DFT code, 2 runs (292 atoms): 127 to 181 s each on 16 vCPUs (AMD EPYC, AMD EPYC 9755).", "r²SCAN relaxation in our DFT code, 22 runs (292 atoms): 12 to 27 s each on one H100.", "relaxations with a learned potential, and not DFT, 6 runs (292 atoms): 8 to 20 s each on one shared H100.", "r²SCAN single point with a search for lower states in our DFT code, 5 runs (292 atoms): 12 to 14 s each on one H100.", "HSE06 relaxation in our DFT code (292 atoms): 342 s on 16 vCPUs (AMD EPYC).", "HSE06 single point with a search for lower states in our DFT code (292 atoms): 37 s on one H200.", "HSE06 relaxation in our DFT code, 7 runs (292 to 584 atoms): 17 to 111 s each on one H100.", "HSE06 single point with a search for lower states in our DFT code, 4 runs (292 atoms): 36 to 48 s each on one H100.", "HISS single point with a search for lower states in our DFT code, 3 runs (292 atoms): 51 to 77 s each on one H100.", "HISS single point with a search for lower states in our DFT code (292 atoms): 59 s on one H200.", "TASK single point with a search for lower states in our DFT code, 3 runs (292 atoms): 13 to 29 s each on one H100.", "TASK single point with a search for lower states in our DFT code (292 atoms): 134 s on 16 vCPUs (AMD EPYC).", "HSE06 relaxation in our DFT code (584 atoms): 32 s on one H200."]}